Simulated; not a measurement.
{"formula": "CH3Cl", "space_group": "Cmc2_1", "property": "orbital make-up of the electronic states", "method": {"name": "r²SCAN+rVV10, with Löwdin's projections of the states", "program": "our DFT code", "known_error": "In our tests on 61 crystals, our DFT code and VASP agreed within 0.05 eV on a centre and 1 point on a share nine times in ten, but another choice of orbitals often changes a share by 10 to 60% of itself, and typically moves a centre by 0.1 eV, or by 0.3 for an early metal's d and 0.7 for a metal's p."}, "notes": ["Our DFT code projects the states on free atoms' orbitals, made orthogonal by Löwdin's method, and our own script averages over energy, so counts and shares are approximate.", "A shell's centre is the mean energy of the middle 80% of its filled states, over all its element's atoms, and its marks are the means around their 10% and 90% points. Its count includes its share of the bonds, so a formally empty shell has one too.", "Energies are from the valence-band top, and states are counted down to −12 eV, or −17 for C 2p and Cl 3p. A shell may have gaps between its marks, so its centre is a mean and needn't be a level. Weight in a distant band can pull a mark far out, and the centre too.", "The shares of the highest filled and the lowest empty state are means over any states that are degenerate with them. Those within 0.3 eV can differ, since a flatter band nearby can outweigh that state.", "The remaining notes are on the crystal's structure and ground state.", "In a crystal of molecules, the gap in r²SCAN+rVV10 was typically 35 to 45% narrower than by G₀W₀ in our tests."], "caution": "Some of these results are doubtful; see the notes after them.", "structure": {"cell": {"a": 6.201, "b": 4.93, "c": 7.328}, "sites": [["C", "4a", 0, 0.1194, 0], ["H", "4a", 0, 0.0782, 0.4346], ["H", "8b", 0.1448, 0.1479, 0.0813], ["Cl", "4a", 0, 0.373, 0.8238]], "relaxed_in": "r²SCAN+rVV10", "starting_structure": "a calculated one from the Materials Project"}, "values": {"filled_shells": {"C 2p": {"electrons_per_atom": 3.3, "centre_eV": -4.06, "lower_mark_eV": null, "upper_mark_eV": -2.5}, "H 1s": {"electrons_per_atom": 0.7, "centre_eV": -5.16, "lower_mark_eV": -10.5, "upper_mark_eV": -1.3}, "Cl 3p": {"electrons_per_atom": 5.2, "centre_eV": -1.46, "lower_mark_eV": -4.5, "upper_mark_eV": -0.2}}, "shares_within_0.3_eV_of_the_valence_band_top_percent": {"Cl 3p": 85, "C 2p": 8, "H 1s": 7, "the rest": 1}, "shares_within_0.3_eV_of_the_conduction_band_bottom_percent": {"C 2p": 25, "Cl 3p": 21, "H 1s": 16, "the rest": 38}, "shares_of_the_highest_filled_state_percent": {"Cl 3p": 81, "C 2p": 11, "H 1s": 7, "the rest": 2}, "shares_of_the_lowest_empty_state_percent": {"C 2p": 23, "Cl 3p": 19, "H 1s": 18, "the rest": 40}}, "ground_state": {"method": "r²SCAN+rVV10", "program": "our DFT code", "energy_above_hull_meV_per_atom": 65, "magnetic_order": "none"}, "notes_on_the_results": {"notes": ["Part of C 2p lies far down, among the s bands, which pull its lower mark down to −6.8 eV, so that isn't given as a value.", "The rest of the states lies in shells that aren't named, such as most elements' outer s, or in no orbital, as between the atoms. At the lowest empty state it is so large that the named shells are a poor description."]}, "run_times": {"this_property": ["Our DFT code, r²SCAN+rVV10 single point with density of states (10 atoms, 196 k-points, 1,568-point k-mesh for the density of states): 17 s on 16 vCPUs (Intel Xeon)."]}}